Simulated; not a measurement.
{"formula": "CsCd(NO2)3", "space_group": "R3", "property": "phonon spectrum", "method": {"name": "harmonic phonons by finite displacements in r²SCAN", "program": "The DFT code for the forces and phonopy 4.13 for the interpolation, with our own scripts for the force constants and sums", "known_error": "In our tests of r²SCAN on insulators without moments, the highest optical frequency at Γ, without any longitudinal shift, was typically 1.3% from the measured one (91 crystals) and the entropy at 298 K 1.2% (62), with nine in ten within about 6 and 4%, but one soft polar mode was 30% too low."}, "notes": ["The force constants are from frozen waves at 4 distinct wavevectors, on a superlattice that is at least 10 Å across.", "The LO–TO splitting is from Born charges and ε∞ found by perturbation theory with r²SCAN.", "The optical frequencies at Γ are without the shift of the longitudinal modes.", "The sums over the modes are given whether or not the crystal survives to each temperature, and leave out anharmonicity and thermal expansion.", "An instability between the calculated wavevectors could be missed, as could a weak one to a uniform strain.", "The Debye temperature is that of a Debye spectrum with the same mean frequency, and can lie far from the usual one, which rests on the sound waves.", "The dispersion's lines are in the reciprocal axes of the conventional cell, and run from Γ up to the wave that doubles the primitive cell. A point with * is interpolated, which is least sure for the lowest branches, and can make a real mode imaginary. At ζ = 0 the longitudinal modes have their shift for that direction.", "Wavevectors q are in the reciprocal axes of the conventional cell.", "The remaining notes are on the crystal's structure and ground state.", "The gap in r²SCAN is typically 20 to 30% too narrow, by our tests."], "caution": "The crystal's structure or ground state is in some doubt; see the notes after the results.", "structure": {"cell": {"a": 7.731, "c": 9.396}, "sites": [["Cs", "3a", 0, 0, 0], ["Cd", "3a", 0, 0, 0.4632], ["N", "9b", 0.1776, 0.3869, 0.3056], ["O", "9b", 0.0098, 0.2348, 0.2854], ["O", "9b", 0.1042, 0.7253, 0.4077]], "relaxed_in": "r²SCAN", "starting_structure": "a measured one from the Crystallography Open Database"}, "values": {"has_imaginary_modes": false, "highest_frequency_cm-1": 1401, "optical_frequencies_at_gamma_cm-1": [64, 64, 72, 89, 91, 91, 124, 124, 137, 138, 138, 150, 156, 164, 164, 210, 210, 239, 399, 403, 403, 860, 861, 861, 1293, 1293, 1308, 1383, 1384, 1384], "highest_longitudinal_frequency_at_gamma_cm-1": 1400, "frequencies_at_zone_boundary_cm-1": {"q = (1/2, 0, 1/2)": [42, 46, 53, 56, 75, 85, 87, 95, 114, 120, 130, 135, 137, 150, 151, 162, 170, 179, 201, 211, 227, 401, 402, 406, 860, 861, 862, 1298, 1299, 1326, 1381, 1384, 1401], "q = (0, 1/2, 1)": [52, 56, 58, 59, 83, 93, 96, 108, 117, 119, 127, 132, 138, 148, 158, 165, 170, 175, 187, 208, 231, 401, 404, 409, 860, 861, 863, 1299, 1309, 1319, 1382, 1387, 1391], "q = (0, 0, 3/2)": [57, 57, 58, 91, 91, 95, 103, 103, 117, 121, 121, 128, 128, 142, 165, 165, 168, 185, 185, 197, 243, 404, 404, 411, 860, 860, 863, 1306, 1306, 1307, 1384, 1384, 1386]}, "dispersion_cm-1": {"(ζ, 0, 0)": {"ζ = 0": [0, 0, 0, 64, 65, 72, 89, 91, 100, 124, 130, 137, 138, 144, 150, 156, 164, 180, 210, 226, 239, 399, 403, 405, 860, 861, 861, 1293, 1308, 1325, 1383, 1384, 1396], "ζ = 3/4*": [53, 56, 59, 72, 86, 89, 91, 100, 114, 119, 125, 134, 136, 149, 157, 165, 168, 179, 191, 193, 241, 401, 404, 408, 860, 861, 863, 1302, 1307, 1318, 1383, 1386, 1391], "ζ = 3/2": [52, 56, 58, 59, 83, 93, 96, 108, 117, 119, 127, 132, 138, 148, 158, 165, 170, 175, 187, 208, 231, 401, 404, 409, 860, 861, 863, 1299, 1309, 1319, 1382, 1387, 1391]}, "(ζ, ζ, 0)": {"ζ = 0": [0, 0, 0, 64, 65, 72, 89, 91, 100, 124, 130, 137, 138, 144, 150, 156, 164, 180, 210, 226, 239, 399, 403, 405, 860, 861, 861, 1293, 1308, 1325, 1383, 1384, 1396], "ζ = 1/3*": [43, 49, 58, 62, 84, 88, 94, 102, 109, 123, 126, 134, 141, 148, 155, 163, 170, 179, 192, 214, 230, 400, 404, 408, 859, 861, 863, 1298, 1309, 1320, 1382, 1386, 1392], "ζ = 1/2": [52, 56, 58, 59, 83, 93, 96, 108, 117, 119, 127, 132, 138, 148, 158, 165, 170, 175, 187, 208, 231, 401, 404, 409, 860, 861, 863, 1299, 1309, 1319, 1382, 1387, 1391]}, "(0, 0, ζ)": {"ζ = 0": [0, 0, 0, 64, 64, 74, 89, 91, 91, 124, 124, 138, 138, 150, 153, 164, 164, 177, 210, 210, 250, 399, 403, 403, 861, 861, 862, 1293, 1293, 1324, 1384, 1384, 1400], "ζ = 3/4*": [47, 47, 63, 71, 82, 83, 88, 92, 102, 117, 120, 137, 141, 150, 152, 163, 167, 181, 185, 193, 248, 401, 404, 404, 859, 861, 863, 1302, 1305, 1321, 1382, 1390, 1393], "ζ = 3/2": [57, 57, 58, 91, 91, 95, 103, 103, 117, 121, 121, 128, 128, 142, 165, 165, 168, 185, 185, 197, 243, 404, 404, 411, 860, 860, 863, 1306, 1306, 1307, 1384, 1384, 1386]}}, "density_of_states": {"bin_width_cm-1": 100, "percent_of_modes": [23, 35, 6, 0, 9, 0, 0, 0, 9, 0, 0, 0, 2, 16, 0]}, "mean_frequency_cm-1": 440, "mean_frequency_by_element_cm-1": {"Cs": 66, "Cd": 105, "N": 710, "O": 424}, "debye_temperature_of_the_mean_frequency_K": 845, "widest_gap_cm-1": 448, "branch_groups": [{"branches": 21, "range_cm-1": [0, 250], "kinetic_energy_percent": {"O": 58, "Cs": 14, "Cd": 14, "N": 14}}, {"branches": 3, "range_cm-1": [399, 411], "kinetic_energy_percent": {"N": 68, "O": 32}}, {"branches": 3, "range_cm-1": [859, 863], "kinetic_energy_percent": {"O": 80, "N": 20}}, {"branches": 3, "range_cm-1": [1293, 1326], "kinetic_energy_percent": {"N": 59, "O": 41}}, {"branches": 3, "range_cm-1": [1381, 1401], "kinetic_energy_percent": {"N": 55, "O": 45}}], "zero_point_energy_meV_per_atom": 81.9, "vibrational_free_energy_meV_per_atom": {"50 K": 81, "100 K": 78, "200 K": 61, "298 K": 37, "600 K": -71, "1000 K": -265}, "vibrational_entropy_J_per_K_mol_atoms": {"50 K": 3.7, "100 K": 10.3, "200 K": 20.2, "298 K": 27.0, "600 K": 40.8, "1000 K": 52.3}, "isochoric_heat_capacity_J_per_K_mol_atoms": {"50 K": 6.7, "100 K": 12.2, "200 K": 16.1, "298 K": 17.9, "600 K": 21.5, "1000 K": 23.4}, "isochoric_specific_heat_at_298_K_J_per_g_K": 0.514, "mean_on_site_force_constant_N_per_m": {"Cs": 39, "Cd": 95, "N": 649, "O": 360}, "rms_displacement_along_one_axis_at_298_K_Å": {"Cs": 0.138, "Cd": 0.12, "N": 0.133, "O": 0.164}, "rms_displacement_along_one_axis_at_0_K_Å": {"Cs": 0.047, "Cd": 0.043, "N": 0.066, "O": 0.078}, "rms_displacement_by_axis_at_298_K_Å": {"Cs": {"c": 0.136, "perpendicular to c": 0.139}, "Cd": {"c": 0.116, "perpendicular to c": 0.122}, "N": {"c": 0.132, "perpendicular to c": 0.134}, "O": {"c": 0.165, "perpendicular to c": 0.163}}}, "ground_state": {"method": "r²SCAN", "program": "dft", "energy_above_hull_meV_per_atom": 101, "magnetic_order": "none"}, "notes_on_the_results": {"notes": ["The zone's boundary is listed only where a wave doubles the cell. The softest mode there has 57% of its kinetic energy on Cd, 19% on O and 17% on Cs, and moves the atoms mostly perpendicular to c.", "The remaining notes are on the crystal's structure and ground state.", "Learned potentials relaxed some other structures of this formula and put them higher, and DFT didn't calculate them, so one may still be lower."]}, "run_times": {"this_property": ["r²SCAN single point, 23 runs (11 atoms, 128 k-points): 18 to 23 s each on 4 vCPUs (AMD EPYC), summing to 8.4 min.", "r²SCAN single point, 77 runs (22 atoms): from 8 s (64 k-points) to 15 s (4×4×4 k-mesh) on 16 vCPUs (AMD EPYC), summing to 15 min.", "r²SCAN DFPT permittivity and Born charges with their ground state (11 atoms, 108 k-points, further k-points of its own for the field's response): 8 s on 16 vCPUs (AMD EPYC).", "phonopy, phonon spectrum and thermal properties from given force constants (11 atoms): 3 s on 4 vCPUs (AMD EPYC).", "phonopy, phonon density of states from given force constants (11 atoms): 3 s on 4 vCPUs (AMD EPYC).", "phonopy, phonon dispersion from given force constants (11 atoms): 2 s on 4 vCPUs (AMD EPYC).", "Together these used 4.6 vCPU-hours."]}}